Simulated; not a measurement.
{"formula": "KH3Se2O6", "space_group": "Pbcn", "property": "an insulator's optical gap, which is its quasiparticle gap less the exciton's binding", "method": {"name": "G₀W₀ with the Bethe–Salpeter equation, starting from the crystal as relaxed in r²SCAN+rVV10", "program": "dft", "as_run": ["Optical gap by G₀W₀ and the Bethe–Salpeter equation, in the DFT code, from r²SCAN's states on its structure from r²SCAN+rVV10. Spin–orbit coupling, phonons and the ions' screening are left out."], "by_quantity": ["optical gap: G₀W₀ and the Bethe–Salpeter equation, for the lowest exciton, which may be dark or indirect"], "in_general": "The lowest singlet exciton's binding energy is taken off G₀W₀'s gap from r²SCAN, which copper can make 1 eV too low. Spin–orbit coupling, phonons and the ions' screening are left out. The result missed 45 measured optical gaps above 3 eV by 0.4 eV on average, against HSE06's 0.8. It was 0.3 eV too high in d⁰ and f⁰ oxides under 5 eV, probably partly because our basis is incomplete, and averaged 0.3 too low above 5 eV. The DFT code calculates the quasiparticle levels and solves the equation. Our own scripts extrapolate both in k-points and basis, subtract the binding from the gap, and use the Wannier–Mott formula for an exciton that is too wide.", "caveats": ["No parameter was fitted to measurement, but r²SCAN is G₀W₀'s usual start here because it came nearest to measured gaps in tests, which may have included this crystal.", "In the real crystal, the H of each of the shortest hydrogen bonds lies in one of two places at random. Here it lies midway between them."]}, "notes": ["Optical gap by G₀W₀ and the Bethe–Salpeter equation, in the DFT code, from r²SCAN's states on its structure from r²SCAN+rVV10. Spin–orbit coupling, phonons and the ions' screening are left out."], "caution": "Some of these results are doubtful; see the notes after them.", "structure": {"cell": {"a": 15.927, "b": 6.075, "c": 6.246}, "sites": [["K", "4c", 0, 0.1815, 0.25], ["H", "4c", 0, 0.62, 0.25], ["H", "8d", 0.1751, 0.0649, 0.5356], ["Se", "8d", 0.1505, 0.3208, 0.7971], ["O", "8d", 0.0638, 0.3894, 0.6443], ["O", "8d", 0.1124, 0.1091, 0.9359], ["O", "8d", 0.2103, 0.1889, 0.5973]], "relaxed_in": "r²SCAN+rVV10", "starting_structure": "a calculated one from the Materials Project"}, "values": {"optical_gap_by_G₀W₀_and_the_Bethe–Salpeter_equation_in_eV": 6.03, "energy_of_the_lowest_direct_exciton_by_G₀W₀_and_the_Bethe–Salpeter_equation_in_eV": 6.03, "excess_of_the_least_direct_gap_over_the_band_gap_by_G₀W₀_before_the_exciton_in_eV": 0, "binding_energy_of_the_exciton_that_the_optical_gap_counts_in_eV": 1.6, "band_gap_by_G₀W₀_before_the_exciton_in_eV": 7.63, "is_found_to_have_a_dark_or_weak_lowest_exciton_with_no_bright_line_within_0.4_eV_(counted_as_no_if_its_brightness_isn't_calculated)": false}, "notes_on_the_results": {"notes": ["Band gap by G₀W₀: 7.63 eV, direct, at Γ. Other k-points, in another valley or along a flat band, lie so near an edge in energy that whether the gap is direct is too close to tell. Taken at face value, the valence band is 0.02 eV lower at the zone-boundary point k = (0, 0.5, 0) than at Γ. Here k is in the reciprocal axes of the conventional cell.", "On r²SCAN's bands, all moved by one shift, the equation binds the lowest singlet exciton by 1.73 eV below the least direct gap, with an electronic permittivity of 2.63 in the random-phase approximation, after numerical corrections to the 1.52 and 1.52 eV that meshes of 32 and 50 k-points give. On G₀W₀'s own levels, by a run on a coarse mesh, that becomes 1.60 eV.", "The lowest singlet is bright.", "Optical gap: 6.03 eV, with a numerical error of about 0.14 eV."], "on_the_method": {"uncertainty_of_the_calculation": {"optical gap": "0.14 eV"}}}, "run_times": {"this_calculation": ["G₀W₀@r²SCAN quasiparticle energies with their ground state, 3 runs (48 atoms): from 40 s (2 k-points, 1,636 bands, 105 eV screening cutoff) to 1.7 min (2 k-points, 3,068 bands, 165 eV screening cutoff) on 16 vCPUs (AMD EPYC), summing to 3.1 min.", "G₀W₀@r²SCAN quasiparticle energies with their ground state, 2 runs (48 atoms): 53 s (12 k-points, 1,532 bands, 100 eV screening cutoff) and 3.5 min (2 k-points, 5,913 bands, 260 eV screening cutoff) on 60 vCPUs (AMD EPYC).", "G₀W₀@r²SCAN quasiparticle energies with their ground state (48 atoms, 2 k-points, 1,532 bands, 100 eV screening cutoff): 82 s on 4 vCPUs (Intel Xeon).", "r²SCAN+rVV10 single point with band energies (48 atoms, 18 k-points, bands at 5 k-points): 7 s on 16 vCPUs (AMD EPYC).", "r²SCAN single point (48 atoms, 18 k-points): 41 s on 4 vCPUs (Intel Xeon).", "r²SCAN single point (48 atoms, 60 k-points): 14 s on 16 vCPUs (AMD EPYC).", "r²SCAN single point with band energies, 4 runs (48 atoms): from 10 s (18 k-points, bands at 4 k-points) to 29 s (18 k-points, bands at 48 k-points) on 16 vCPUs (AMD EPYC), summing to 71 s.", "r²SCAN DFPT permittivity and Born charges with their ground state (48 atoms, 18 k-points): 2.6 min on 16 vCPUs (AMD EPYC).", "BSE@r²SCAN singlet and triplet excitons with their ground state and RPA screening, 4 runs (48 atoms, 37 valence and 12 conduction bands, 485 empty bands in the screening, 50 eV screening cutoff): from 95 s (12 k-points) to 25 min (50 k-points) on 16 vCPUs, summing to 38 min.", "BSE@r²SCAN singlet and triplet excitons with their ground state and RPA screening (48 atoms, 12 k-points, 72 valence and 47 conduction bands, 1,583 empty bands in the screening, 110 eV screening cutoff): 15 min on 32 vCPUs (AMD EPYC).", "BSE@G₀W₀@r²SCAN singlet exciton with its quasiparticle energies and ground state (48 atoms, 32 k-points, 37 valence and 12 conduction bands, 1,372 empty bands in the screening, 100 eV screening cutoff): 3.5 h on 32 vCPUs (Intel Xeon).", "Together these used 136 vCPU-hours."]}}